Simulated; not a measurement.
{"formula": "AlSb", "space_group": "F-43m", "property": "a dopant's or impurity's charge states, levels and formation energy", "of": {"defect": "K on Al's site"}, "series": ["Guests on Al's site in AlSb (F-43m)", "K on Al's site in different crystals"], "results": {"r²SCAN+rVV10": {"method": {"name": "r²SCAN+rVV10 supercell at one k-point, searched from several starting structures in PBEsol, corrected for its size, and set against HSE06's band edges, with the energies of the states that are stable or nearly so from a larger supercell of 128 atoms at four k-points", "program": "VASP 6.6.1 for the supercells and the alignment of the band edges, and our DFT code for the host's permittivities, gap in HSE06 and competing phases, with our own scripts for the search, the relaxations and the size correction", "known_error": "As it's run here, against 16 measured levels of s and p elements on a site (12 in Si or Ge), this method was 0.09 eV off on average, or 7% of the gap (34% at worst), where guessing mid-gap is 31% off. That passed our mark. It gave no value for 2 more. The tests of the method as it's run here weren't blind: the calculation, and our rules for which values count, were refined after results on those cases had been seen, though nothing was fitted to them. Localised holes have come out as much as 0.8 eV too deep, which for Zn in Ga₂O₃ was 108% of the measured depth. Formation energies were checked only for 8 interstitial 3d metals in Si, and were 0.43 eV (16%) from measured ones on average, and mostly too low.", "formation_energies": "They are VASP's, all raised by 0.05 eV, which is our DFT code's difference from it on single points at a charge of −2, each with its own elements. That is because VASP's PAW files here are lighter."}, "values": {"host_band_gap_in_HSE06_eV": 1.76, "stable_charges": [0, -1, -2], "transition_levels": [{"charges": "0/-1", "above_valence_band_eV": null, "below_conduction_band_eV": null}, {"charges": "-1/-2", "rests_on": "the carrier's orbital in the distorted cell without it, which avoids self-interaction", "above_valence_band_eV": 1.06, "below_conduction_band_eV": 0.7, "kind": "hole localised at the defect"}], "formation_energy_with_fermi_level_at_valence_band_top_eV": {"+2": 3.62, "+1": 3.29, "0": 3.25, "-1": 3.96, "-2": 5.02}, "formation_energy_with_fermi_level_in_mid_gap_eV": 3.08, "growth_for_these_energies": {"favours_the_defect": "most", "chemical_potentials_from_elements_at_0_K_eV": {"K": -1.21, "Al": -0.43}, "in_equilibrium_with": ["solid KAlSb₄ from the Materials Project", "solid K₂Al₂Sb₃ from the Materials Project"]}, "unpaired_electrons": {"0": 0, "-1": 1, "-2": 0}}, "bader_charges": {"method": "Bader's partition of r²SCAN+rVV10's density in our DFT code, on VASP's structures and spins, in units of e. They are usually much smaller than formal charges.", "by_the_cell's_charge": {"0": {"guest": 0.71, "atom_that_it_replaces": 1.84, "nearest_neighbours": [{"element": "Al", "count": 4, "mean_charge": 1.8, "in_the_perfect_crystal": 1.84}, {"element": "Sb", "count": 6, "mean_charge": -1.66, "in_the_perfect_crystal": -1.84}]}, "−2": {"guest": 0.7, "atom_that_it_replaces": 1.84, "nearest_neighbours": [{"element": "Al", "count": 2, "mean_charge": 1.74, "in_the_perfect_crystal": 1.84}, {"element": "Sb", "count": 4, "mean_charge": -1.73, "in_the_perfect_crystal": -1.84}]}}}, "second_code": {"method": "Our DFT code repeated the stable states in r²SCAN+rVV10 as single points on VASP's structures and spins, with its own PAW files and its own energies of the elements. It then searched each for a lower electronic state, with the spin free and the atoms held. The structures, the band edges, any change in a larger supercell and any hydrogen-like estimate are taken from the first calculation, so those aren't checked. For a localised carrier only the closed shell at its structure was repeated, since its energy is taken from that.", "levels_above_valence_band": {"(−1/−2)": {"VASP_eV": 1.06, "dft_eV": 1.05, "difference_as_percent_of_the_gap": -0.4}}, "formation_energy_from_the_elements_in_mid_gap": {"VASP_eV": 2.25, "dft_eV": 2.3, "difference_as_percent": 2.0}, "search_by_charge": {"0": "It found no state more than 0.05 eV lower.", "−2": "It found no state more than 0.05 eV lower."}}}, "HSE06": {"method": {"name": "HSE06 supercell at one k-point, with the atoms relaxed from where r²SCAN+rVV10 left them after a search in PBEsol, and corrected for its size, with r²SCAN+rVV10's changes of energy in a larger supercell of 128 atoms at four k-points", "program": "Our DFT code, after the semilocal runs in VASP 6.6.1, with our own scripts for the search, the relaxations and the size correction", "known_error": "As it's run here, against 18 measured levels of s and p elements on a site (13 in Si or Ge), this method was 0.08 eV off on average, or 9% of the gap (36% at worst), and mostly too high, where guessing mid-gap is 32% off. That passed our mark. The tests of the method as it's run here weren't blind: the calculation, and our rules for which values count, were refined after results on those cases had been seen, though nothing was fitted to them. It usually binds a localised hole less deeply than the study in r²SCAN does."}, "values": {"host_band_gap_eV": 1.76, "stable_charges": [0, -1, -2], "further_charges_may_be_stable": true, "transition_levels": [{"charges": "0/-1", "above_valence_band_eV": 0.52, "below_conduction_band_eV": 1.24}, {"charges": "-1/-2", "above_valence_band_eV": 0.96, "below_conduction_band_eV": 0.8}], "capture_of_a_carrier": {"charge_before": -1, "captures": "electron", "zero_phonon_line_eV": 0.8, "relaxation_energy_eV": 0.43, "huang_rhys_factor": null, "classical_barrier_to_nonradiative_capture_eV": 0.08, "emission_peak_if_radiative_eV": 0.37, "emission_width_at_300_K_eV": 0.36}}}, "DD-RSH-CAM": {"method": {"name": "DD-RSH-CAM supercell at one k-point, with the atoms relaxed from where r²SCAN+rVV10 left them after a search in PBEsol, and corrected for its size, with r²SCAN+rVV10's changes of energy in a larger supercell of 128 atoms at four k-points", "program": "Our DFT code, after the semilocal runs in VASP 6.6.1, with our own scripts for the search, the relaxations and the size correction", "known_error": "As it's run here, against 16 measured levels of s and p elements on a site (13 in Si or Ge), this method was 0.10 eV off on average, or 10% of the gap (42% at worst), and mostly too high, where guessing mid-gap is 31% off. That passed our mark. It gave no value for 2 more. The tests of the method as it's run here weren't blind: the calculation, and our rules for which values count, were refined after results on those cases had been seen, though nothing was fitted to them. Localised holes have come out over 1 eV too deep, which for Li in MgO is over 150% of the measured depth."}, "values": {"host_band_gap_eV": 1.79, "stable_charges": [0, -1, -2], "further_charges_may_be_stable": true, "transition_levels": [{"charges": "0/-1", "above_valence_band_eV": 0.57, "below_conduction_band_eV": 1.22}, {"charges": "-1/-2", "above_valence_band_eV": 1.0, "below_conduction_band_eV": 0.79}]}}}, "formation_energy_from_the_elements_in_mid_gap": {"about": "The guest comes from its element at 0 K, and any atom that it replaces returns to its own, so no compound limits their chemical potentials. The Fermi level is in the middle of HSE06's gap, and each method has its own lowest charge there. The elements have r²SCAN's structures and magnetic orders in each method, but for weak moments and moves worth under 0.05 eV, and any change that r²SCAN found in a larger supercell is added in each. Unless it's noted otherwise, the r²SCAN and rev-vdW-DF2 values are VASP's, shifted by our DFT code's difference from it on single points in r²SCAN. The HSE06 value comes from the same code and supercells as its levels, with no dispersion forces. The rev-vdW-DF2 value comes from single points in VASP on r²SCAN's structures and spins, at each charge within 0.5 eV of the lowest in r²SCAN. HSE06's and rev-vdW-DF2's formation energies haven't been checked against measurements.", "r²SCAN+rVV10": {"program": "VASP, shifted towards our DFT code", "charge": -1, "energy_eV": 2.3}, "HSE06": {"program": "our DFT code", "charge": -1, "energy_eV": 2.57, "by_charge_with_fermi_level_at_valence_band_top_eV": {"0": 2.93, "−1": 3.45, "−2": 4.4}}, "rev-vdW-DF2": {"no_value": "In r²SCAN the state in mid-gap has a localised carrier that this functional isn't expected to hold, so it wasn't run."}, "agreement": {"on_the_sign": "they agree", "spread_eV": 0.27, "spread_as_percent_of_the_mean_size": 11}}, "explaining_quantities": {"about": "These are for the first supercell, and the charges that came out stable, except those whose energy is only an estimate. Each functional relaxes from the last one's structure, and stops once it's predicted to gain under 8 meV more (16 in r²SCAN, after its first step), so distances may be a few hundredths of an Å off its own minimum, or still the last one's. One k-point can split bonds that should be equal, by as much as 6% for a soft centre in a narrow gap, and so a splitting of that size doesn't show a real distortion. A guest's move off its site may be false too. Orbitals are Kohn–Sham ones at the supercell's one k-point, which misses the band edges, and count from that functional's own valence-band top with no correction for the cell's charge, so they aren't transition levels. The nearest atoms needn't all be bonded.", "host_band_edges_on_r²SCAN+rVV10's_structure_with_the_mean_potentials_aligned": {"r²SCAN+rVV10": {"valence_band_top_eV": 0.0, "conduction_band_bottom_eV": 1.42}, "HSE06": {"valence_band_top_eV": -0.26, "conduction_band_bottom_eV": 1.49}}, "host_static_permittivity_in_r²SCAN_principal_values": [11.5, 11.5, 11.5], "r²SCAN+rVV10": {"moments_and_shares": "within VASP's atomic spheres", "nearest_atoms_of_the_replaced_atom_Å": {"Sb": [2.67, 2.67, 2.67, 2.67]}, "by_charge": {"0": {"nearest_atoms_Å": {"Sb": [3.12, 3.12, 3.33, 3.34, 3.59, 3.6], "Al": [3.63, 3.64, 3.65, 3.65]}, "guest_off_its_site_Å": 1.48, "largest_move_of_a_host_atom_Å": 0.97, "the_cell's_moment_μB": 0, "highest_filled_orbital": {"eV": 0.05, "percent_on_the_guest": 5}, "lowest_empty_orbital": {"eV": 1.13, "percent_on_the_guest": 4}}, "-1": {"nearest_atoms_Å": {"Sb": [3.0, 3.01, 3.24, 3.27], "Al": [3.54, 3.61]}, "guest_off_its_site_Å": 1.35, "largest_move_of_a_host_atom_Å": 1.18, "percent_of_the_trapped_carrier_on_the_guest": 4}, "-2": {"nearest_atoms_Å": {"Sb": [3.0, 3.06, 3.18, 3.19], "Al": [3.53, 3.54]}, "guest_off_its_site_Å": 1.25, "largest_move_of_a_host_atom_Å": 1.53, "the_cell's_moment_μB": 0, "highest_filled_orbital": {"eV": 0.49, "percent_on_the_guest": 4}, "lowest_empty_orbital": {"eV": 1.8, "percent_on_the_guest": 1}}}}, "HSE06": {"moments_and_shares": "Hirshfeld's and Voronoi's, in our DFT code", "nearest_atoms_of_the_replaced_atom_Å": {"Sb": [2.67, 2.67, 2.67, 2.67]}, "by_charge": {"+1": {"is_settled": false, "nearest_atoms_Å": {"Sb": [3.15, 3.15, 3.37, 3.4, 3.66, 3.67], "Al": [3.66, 3.66, 3.68, 3.68]}, "guest_off_its_site_Å": 1.43, "largest_move_of_a_host_atom_Å": 1.0, "the_cell's_moment_μB": 1, "moment_on_the_guest_μB": 0.04, "highest_filled_orbital": {"percent_on_the_guest": 4}, "lowest_empty_orbital": {"eV": 0.37, "percent_on_the_guest": 4}}, "0": {"nearest_atoms_Å": {"Sb": [3.14, 3.14, 3.31, 3.32, 3.62, 3.63], "Al": [3.64, 3.65, 3.66, 3.66]}, "guest_off_its_site_Å": 1.45, "largest_move_of_a_host_atom_Å": 0.99, "the_cell's_moment_μB": 0, "highest_filled_orbital": {"eV": 0.03, "percent_on_the_guest": 4}, "lowest_empty_orbital": {"eV": 1.45, "percent_on_the_guest": 5}}, "-1": {"nearest_atoms_Å": {"Sb": [3.04, 3.05, 3.27, 3.28], "Al": [3.59, 3.63, 3.76]}, "guest_off_its_site_Å": 1.36, "largest_move_of_a_host_atom_Å": 1.12, "the_cell's_moment_μB": 1, "moment_on_the_guest_μB": 0.05, "highest_filled_orbital": {"eV": 0.66, "percent_on_the_guest": 5}, "lowest_empty_orbital": {"eV": 1.35, "percent_on_the_guest": 5}}, "-2": {"nearest_atoms_Å": {"Sb": [3.01, 3.06, 3.16, 3.16], "Al": [3.54, 3.55, 3.75]}, "guest_off_its_site_Å": 1.21, "largest_move_of_a_host_atom_Å": 1.51, "the_cell's_moment_μB": 0, "highest_filled_orbital": {"eV": 0.44, "percent_on_the_guest": 4}, "lowest_empty_orbital": {"eV": 2.14, "percent_on_the_guest": 1}}}}, "DD-RSH-CAM": {"moments_and_shares": "Hirshfeld's and Voronoi's, in our DFT code", "nearest_atoms_of_the_replaced_atom_Å": {"Sb": [2.67, 2.67, 2.67, 2.67]}, "by_charge": {"+1": {"is_settled": false, "nearest_atoms_Å": {"Sb": [3.14, 3.14, 3.36, 3.39, 3.64, 3.65], "Al": [3.65, 3.65, 3.67, 3.67]}, "guest_off_its_site_Å": 1.44, "largest_move_of_a_host_atom_Å": 0.99, "the_cell's_moment_μB": 1, "moment_on_the_guest_μB": 0.04, "highest_filled_orbital": {"eV": -0.13, "percent_on_the_guest": 4}, "lowest_empty_orbital": {"eV": 0.47, "percent_on_the_guest": 4}}, "0": {"nearest_atoms_Å": {"Sb": [3.13, 3.14, 3.3, 3.31, 3.61, 3.61], "Al": [3.63, 3.64, 3.65, 3.66]}, "guest_off_its_site_Å": 1.46, "largest_move_of_a_host_atom_Å": 0.99, "the_cell's_moment_μB": 0, "highest_filled_orbital": {"eV": 0.01, "percent_on_the_guest": 4}, "lowest_empty_orbital": {"eV": 1.54, "percent_on_the_guest": 5}}, "-1": {"nearest_atoms_Å": {"Sb": [3.04, 3.05, 3.26, 3.27, 3.8], "Al": [3.58, 3.61, 3.75, 3.8]}, "guest_off_its_site_Å": 1.37, "largest_move_of_a_host_atom_Å": 1.13, "the_cell's_moment_μB": 1, "moment_on_the_guest_μB": 0.05, "highest_filled_orbital": {"eV": 0.66, "percent_on_the_guest": 5}, "lowest_empty_orbital": {"eV": 1.44, "percent_on_the_guest": 5}}, "-2": {"nearest_atoms_Å": {"Sb": [3.01, 3.05, 3.15, 3.16], "Al": [3.53, 3.54, 3.74]}, "guest_off_its_site_Å": 1.22, "largest_move_of_a_host_atom_Å": 1.53, "the_cell's_moment_μB": 0, "highest_filled_orbital": {"eV": 0.42, "percent_on_the_guest": 4}, "lowest_empty_orbital": {"eV": 2.17, "percent_on_the_guest": 1}}}}}, "structure": {"host": {"relaxed_in": "r²SCAN+rVV10", "relaxed_by": "our DFT code", "cell": {"a": 6.158}, "sites": [["Al", "4a", 0, 0, 0], ["Sb", "4c", 0.25, 0.25, 0.25]], "starting_structure": "a measured one from the Crystallography Open Database"}, "defect_in_r²SCAN+rVV10": {"supercell_vectors_Å": [[9.237, 0.0, -9.237], [0.0, 9.237, -9.237], [9.237, 9.237, 0.0]], "the_16_nearest_atoms_from_the_guest_by_charge_Å": {"0": [["Sb", -2.18, -0.32, 2.2], ["Sb", 2.2, -0.31, -2.18], ["Sb", -1.32, 2.76, -1.33], ["Sb", 1.36, 2.74, 1.34], ["Sb", -1.46, -2.93, -1.47], ["Sb", 1.49, -2.92, 1.48], ["Al", -3.25, -1.62, 0.1], ["Al", 0.11, -1.61, -3.26], ["Al", -0.07, -1.6, 3.28], ["Al", 3.29, -1.6, -0.08], ["Al", -2.99, 1.56, -3.0], ["Al", 3.04, 1.56, 3.02], ["Al", 0.02, -4.6, 0.01], ["Sb", -4.61, -0.01, -1.52], ["Sb", -1.5, -0.01, -4.62], ["Al", -3.21, 1.81, 3.22]], "-1": [["Sb", -1.99, -0.82, 2.1], ["Sb", 2.18, -0.34, -2.06], ["Sb", -1.11, 2.65, -1.5], ["Sb", 1.58, 2.6, 1.2], ["Al", -2.98, -1.89, -0.12], ["Al", 0.24, -1.87, 3.08], ["Al", 0.36, -1.76, -3.34], ["Sb", -1.22, -3.2, -1.68], ["Al", 3.45, -1.75, -0.25], ["Sb", 1.79, -3.19, 1.33], ["Al", -2.85, 1.49, 2.94], ["Al", -2.74, 1.4, -3.17], ["Al", 3.27, 1.39, 2.84], ["Sb", -4.34, -0.21, -1.7], ["Sb", 1.81, -0.22, 4.45], ["Al", 0.28, -4.83, -0.16]], "-2": [["Sb", -1.84, -1.49, 1.85], ["Sb", 2.14, -0.56, -2.12], ["Sb", -0.86, 2.37, -1.94], ["Sb", 1.96, 2.37, 0.85], ["Al", -2.63, -2.29, -0.56], ["Al", 0.57, -2.3, 2.63], ["Al", -2.58, 0.96, 2.57], ["Al", 0.68, -2.1, -3.65], ["Al", 3.67, -2.1, -0.66], ["Sb", -0.92, -3.63, -2.12], ["Sb", 2.13, -3.64, 0.93], ["Al", -2.44, 1.03, -3.58], ["Al", 3.59, 1.02, 2.44], ["Sb", -4.01, -0.59, -2.1], ["Sb", 2.1, -0.6, 4.01], ["Al", 0.64, 4.0, 2.44]]}}}, "notes": {"on all the methods": ["Charges from +2 to −2 were calculated, in a supercell of 54 atoms whose images lie 13.1 Å apart. There, at one mean-value k-point, away from Γ, VASP relaxed 87 defect structures with PBEsol, and then, with r²SCAN+rVV10, the best at each charge that the defect held. A relaxation stops, often at its first step in the second functional, once it is predicted to gain under 4 meV more in the first or 8 meV in the second (16 after its first step), and that gain is counted. One that runs out of steps may have up to 50 meV left. The size correction (after Kumagai and Oba) uses a static permittivity of 11.5. Of the structures in PBEsol, 60 began from random distortions, at charges of +2, +1, 0, −1 and −2. Where PBEsol left other forms near the best there, the lowest few were relaxed in r²SCAN+rVV10 too. Last, seven in PBEsol began from the best structure of a nearby charge. That stage found no clearly lower state that is counted. Since the first supercell's size can decide between close structures, five more of them, at charges of +1, −1 and −2, were relaxed in r²SCAN+rVV10 in a larger one too. For the charge −2 such a structure lies 0.16 eV (9% of HSE06's gap) below the earlier choice there, and 0.06 eV below it in the first supercell. It takes that one's place in both cells. A structure that was replaced didn't go on to the hybrids, in which it could be the lower.", "This K has no valence electron left to give once the defect's charge is −2, so at 0 the further holes are on the host's atoms.", "At a charge of +1 and 0 the larger supercell changed the energy by far more than is usual, so the two cells may have relaxed to different structures, and the energies and levels there are less sure.", "Only the nearest neighbours are listed, so longer bonds may be left out.", "Every value leaves out spin–orbit coupling, which in r²SCAN+rVV10 narrows the host's gap by 0.21 eV (14%).", "The host was relaxed with its symmetry kept. On a coarser k-mesh that both codes took, VASP's gap with the supercell's PAW files differs from our DFT code's in HSE06 by +0.052 eV (+3.0%), and in DD-RSH-CAM by +0.204 eV (+11.4%). The conduction-band bottom is set by our DFT code's gap, so depths below it from VASP's cells would change by as much against VASP's own.", "DD-RSH-CAM's share of exact exchange comes from the electronic permittivity in r²SCAN, and wasn't made self-consistent. Fitted to the screening in the random-phase approximation on r²SCAN's bands, its inverse range is 1.14 Å⁻¹.", "The search can still miss a lower structure. In 91 settled defects of a random sample, twelve further random starting structures at each charge that they held lowered the least energy at some Fermi level by over 0.1 eV in 11, in r²SCAN's first supercell. The median of those falls was 0.4 eV (17% of the gap), and the largest 1.9 eV. Counting unstable charges too, 27 of 424 states fell by over 0.1 eV. This record's values include no such further random structures.", "To scale any error here, 0.1 eV is 5.7% of this crystal's gap in HSE06. The tests and other runs of ours that the methods' notes cite mostly used earlier builds of the programs."], "on r²SCAN+rVV10": ["Aligned by the mean electrostatic potential, HSE06's valence-band top lies 0.26 eV below r²SCAN+rVV10's, and its conduction-band bottom 0.07 eV above r²SCAN+rVV10's, whose gap is 1.42 eV with the supercell's settings. Unless it is said below, a deep level stays put while those edges move, so its depth changes by that edge's shift.", "With r²SCAN+rVV10, VASP also relaxed the states that are stable or nearly so in a larger supercell, of 128 atoms whose images lie 17.4 Å apart, and corrected them likewise. That changed their energies by +0.78 eV at +1, +0.78 eV at 0, +0.27 eV at −1, +0.17 eV at −1 with the hole trapped and −0.06 eV at −2. In that cell they and the perfect crystal were last relaxed with four k-points in place of one, which by itself changed their energies by up to 0.26 eV, except that a state with a trapped or a widely spread carrier kept one, and takes that change from a state without it. The results include those changes, while the structures and the relaxation that follows a capture are the first cell's. Any other charge takes the change of the nearest one that was repeated without a trapped carrier, or of that one's earlier structure where the larger cell chose another. Counting from the valence-band top, and with the structures that the larger cell chose, the first cell alone gave (0/−1) at 1.22 eV; (−1/−2) at 1.39 eV. A still larger cell might move (−1/−2) and the formation energy by up to as much again, either way.", "The level (0/−1) isn't settled, since if the localised hole comes out too deep, it comes out too near the valence band. The crossing (0/−2) doesn't depend on that, and lies 0.88 eV above the valence-band top. At the level (−1/−2) the hole is localised on and around one Sb (one with 3 Al and 1 K neighbours). Its energy is taken from the orbital that it empties, in the distorted cell with that orbital filled, since r²SCAN would spread it out, and moves with the valence-band top from r²SCAN to HSE06. No positive state was found to be stable in the gap (though the crossing (+1/0) lies only 0.04 eV inside the valence band).", "At a charge of −2, it has 4 Sb at 3.00 to 3.19 Å and 2 Al at 3.53 Å, where Al had 4 Sb at 2.67 Å, and lies 1.2 Å off the site, and one Sb atom has moved 1.5 Å away from the defect's site. At a charge of 0, it has 6 Sb at 3.12 to 3.60 Å and 4 Al at 3.64 Å, where Al had 4 Sb at 2.67 Å, and lies 1.5 Å off the site, and 2 Sb atoms have moved 0.9 to 1.0 Å away from the defect's site. At a charge of −1 the defect has the localised hole. 26% of its orbital is on one Sb, with 34% in all on two more Sb, up to 5.9 Å away. The first Sb's 3 bonds to Al, of 2.65 Å, shorten by between 0.00 and 0.06 Å, and its bond to K, of 3.00 Å, hardly changes. The Sb moves 0.35 Å relative to those neighbours.", "At a charge of +2 it or the atoms near it can rearrange, but the best such structure that was found misses being stable by 0.37 eV where it comes nearest: it has 5 Sb at 3.22 to 3.58 Å and 2 Al at 3.52 Å, where Al had 4 Sb at 2.67 Å, and lies 1.4 Å off the site, and 2 Sb atoms have moved 1.0 Å away from the defect's site, and two Sb have formed a bond of 3.24 Å.", "The following capture's numbers are only for information, and aren't settled, since the carrier is loosely trapped, and in an earlier test in GaN such a one's emission came out 0.8 eV too low, or 23% of its gap. At a charge of −1 the defect can capture an electron from the conduction-band bottom, which frees 0.69 eV. The atoms then move, by 8.9 amu^½ Å in mass-weighted distance, and give 0.31 eV to phonons, so the emission peaks at 0.38 eV. Of that relaxation, 0.03 eV is the correction for the cell's size, mostly for the ions' polarisation beyond it. The motion and its forces are only those within the cell. By the forces that set off that motion, the phonons' mean energy is 18 meV, and so the Huang–Rhys factor is 17. That makes the band 0.18 eV wide at half its height in the cold, and 0.30 eV at 300 K. The two states' parabolas cross 0.12 eV up, which is the classical barrier to capture without light. Any error in HSE06's gap passes into these energies.", "These numbers aren't settled, and are only for information. Counted from the valence-band top, the runs put the level (0/−1) at 0.71 eV.", "The supercell's shape and volume were held, and the strain around this K reaches its images, so the formation energies may be too high or too low.", "At a charge of +1, where it isn't stable, the last carriers may be the band's own, which only so small a cell holds near the defect. In GaN, two holes that spread as far over their neighbours as this one still came out about 0.2 eV too deep, or 6% of its gap, in the larger supercell. The charge −1 is stable by only 0.18 eV, which is within this method's error, so it may not be stable at all.", "The chemical potentials rest on energies at 0 K in r²SCAN+rVV10, by our DFT code, of the elements, the host and any competing phases, each relaxed within its symmetry and searched for lower magnetic states in small cells. Those phases were picked from lists of known and predicted crystals by earlier calculations and learned potentials' estimates, so one may have been missed. Unmeasured cells that seem to be only the host with a little of the guest weren't counted."], "on HSE06": ["Our DFT code then relaxed the perfect cell and six of the defect's structures in HSE06, on the same lattice but without dispersion forces. The perfect cell's atoms hardly moved. The valence-band top is the perfect cell's highest level, moved by HSE06's step from its k-point to the true top, and the gap of 1.8 eV is HSE06's by our DFT code.", "A charge of +1 isn't counted, since its last carriers may belong to the host, and stay near the defect only in so small a cell. But it may be a real state of the defect.", "At each structure's end our DFT code searched for a lower electronic state, with the net spin free. The atoms were held in that search, so it can miss a state that is lower only once they have moved. For the states that count it found none more than 0.03 eV lower.", "With r²SCAN+rVV10, VASP also relaxed the states that are stable or nearly so in a larger supercell, of 128 atoms whose images lie 17.4 Å apart, and corrected them likewise. That changed their energies by +0.78 eV at +1, +0.78 eV at 0, +0.17 eV at −1 and −0.06 eV at −2. In that cell they and the perfect crystal were last relaxed with four k-points in place of one, which by itself changed their energies by up to 0.26 eV, except that a state with a trapped or a widely spread carrier kept one, and takes that change from a state without it. HSE06 wasn't run in that cell, and its energies at those charges are given the same changes. A still larger cell might move a level by up to as much again, either way. Any other charge takes the change of the nearest one that was repeated without a trapped carrier, or of that one's earlier structure where the larger cell chose another. Where its own hole is spread and not trapped, that state takes the change of the one without it.", "As the Fermi level rises through the gap, the defect's charge seems to go from +1 to 0, then −1, then −2. (+1/0) isn't settled, and came out 0.09 eV above the valence-band top and 1.66 eV below the conduction-band bottom. (0/−1) lies 0.52 eV above the valence-band top and 1.24 eV below the conduction-band bottom. (−1/−2) lies 0.96 eV above the valence-band top and 0.80 eV below the conduction-band bottom.", "Counting from the valence-band top, the study from r²SCAN+rVV10's energies, in the same gap, has (0/−1) unsettled at 0.71 eV; (−1/−2) at 1.06 eV. That study's energy at a charge of −1 isn't plain r²SCAN's, whose self-interaction tends to spread a carrier. The trapped hole's energy is taken from its orbital, as calculated in the same structure without that carrier.", "At a charge of −2, it has 4 Sb at 3.01 to 3.16 Å and 2 Al at 3.55 Å, where Al had 4 Sb at 2.67 Å, and lies 1.2 Å off the site, and one Sb atom has moved 1.5 Å away from the defect's site. At a charge of −1, with one unpaired electron and 59% of the atoms' spin on three Sb, it has 4 Sb at 3.04 to 3.28 Å and 2 Al at 3.59 to 3.63 Å, where Al had 4 Sb at 2.67 Å, and lies 1.4 Å off the site, and one Sb atom has moved 1.1 Å away from the defect's site. At a charge of 0, it has 6 Sb at 3.14 to 3.63 Å and 4 Al at 3.65 Å, where Al had 4 Sb at 2.67 Å, and lies 1.5 Å off the site, and 2 Sb atoms have moved 1.0 Å away from the defect's site. At a charge of +1, with one unpaired electron and 58% of the atoms' spin on four Sb, it has 6 Sb at 3.15 to 3.67 Å and 4 Al at 3.67 Å, where Al had 4 Sb at 2.67 Å, and lies 1.4 Å off the site, and 2 Sb atoms have moved 1.0 Å away from the defect's site.", "At a charge of +2 it can rearrange, but the best such structure that was found misses being stable by 0.19 eV where it comes nearest: it has 5 Sb at 3.26 to 3.65 Å and 2 Al at 3.56 Å, where Al had 4 Sb at 2.67 Å, and lies 1.3 Å off the site, and 2 Sb atoms have moved 1.0 to 1.1 Å away from the defect's site, and two Sb have formed a bond of 3.18 Å.", "The defect's own relaxation in HSE06 gained 0.04 eV at +2, 0.01 eV at +1, 0.01 eV at 0, 0.01 eV at −1 and 0.01 eV at −2. With self-interaction taken out, the study in r²SCAN traps a hole 1.06 eV from the valence-band top, at a charge of −1. Methods can differ by half an eV or more on such a carrier, even on one structure.", "At a charge of −1 the defect can capture an electron from the conduction-band bottom, which frees 0.80 eV. The atoms then move, by 10.6 amu^½ Å in mass-weighted distance, and give 0.43 eV to phonons, so the emission peaks at 0.37 eV. Of that relaxation, 0.03 eV is the correction for the cell's size, mostly for the ions' polarisation beyond it. The motion and its forces are only those within the cell. By the forces that set off that motion, the phonons' mean energy is 17 meV. That makes the band 0.20 eV wide at half its height in the cold, and 0.36 eV at 300 K. The two states' parabolas cross 0.08 eV up, which is the classical barrier to capture without light. Any error in HSE06's gap passes into these energies. Stiff modes rule the phonons' mean energy, and far softer ones the atoms' motion, so that Huang–Rhys factor can't be trusted. This hybrid's light, as it's calculated here, wasn't checked against measurement. This capture's relaxation rests on one k-point in the first supercell, and has no usable check on more. "], "on DD-RSH-CAM": ["Our DFT code then relaxed the perfect cell and six of the defect's structures in DD-RSH-CAM, on the same lattice but without dispersion forces. The perfect cell's atoms hardly moved. The valence-band top is the perfect cell's highest level, moved by DD-RSH-CAM's step from its k-point to the true top, and the gap of 1.8 eV is DD-RSH-CAM's by our DFT code. DD-RSH-CAM's share of exact exchange falls from 100% at short range to 10% at long range, which is the inverse of the crystal's electronic permittivity, and is half way between at 0.4 Å.", "A charge of +1 isn't counted, since its last carriers may belong to the host, and stay near the defect only in so small a cell. But it may be a real state of the defect.", "At each structure's end our DFT code searched for a lower electronic state, with the net spin free. The atoms were held in that search, so it can miss a state that is lower only once they have moved. For the states that count it found none more than 0.03 eV lower.", "With r²SCAN+rVV10, VASP also relaxed the states that are stable or nearly so in a larger supercell, of 128 atoms whose images lie 17.4 Å apart, and corrected them likewise. That changed their energies by +0.78 eV at +1, +0.78 eV at 0, +0.17 eV at −1 and −0.06 eV at −2. In that cell they and the perfect crystal were last relaxed with four k-points in place of one, which by itself changed their energies by up to 0.26 eV, except that a state with a trapped or a widely spread carrier kept one, and takes that change from a state without it. DD-RSH-CAM wasn't run in that cell, and its energies at those charges are given the same changes. A still larger cell might move a level by up to as much again, either way. Any other charge takes the change of the nearest one that was repeated without a trapped carrier, or of that one's earlier structure where the larger cell chose another. Where its own hole is spread and not trapped, that state takes the change of the one without it.", "As the Fermi level rises through the gap, the defect's charge seems to go from +1 to 0, then −1, then −2. (+1/0) isn't settled, and came out 0.14 eV above the valence-band top and 1.65 eV below the conduction-band bottom. (0/−1) lies 0.57 eV above the valence-band top and 1.22 eV below the conduction-band bottom. (−1/−2) lies 1.00 eV above the valence-band top and 0.79 eV below the conduction-band bottom.", "Counting from the valence-band top, the study from r²SCAN+rVV10's energies, in HSE06's gap of 1.8 eV, has (0/−1) unsettled at 0.71 eV; (−1/−2) at 1.06 eV. That puts (−1/−2) 0.69 eV below HSE06's conduction-band bottom. That study's energy at a charge of −1 isn't plain r²SCAN's, whose self-interaction tends to spread a carrier. The trapped hole's energy is taken from its orbital, as calculated in the same structure without that carrier.", "At a charge of −2, it has 4 Sb at 3.01 to 3.16 Å and 2 Al at 3.53 Å, where Al had 4 Sb at 2.67 Å, and lies 1.2 Å off the site, and one Sb atom has moved 1.5 Å away from the defect's site. At a charge of −1, with one unpaired electron and 58% of the atoms' spin on three Sb, it has 4 Sb at 3.04 to 3.27 Å and 2 Al at 3.58 to 3.61 Å, where Al had 4 Sb at 2.67 Å, and lies 1.4 Å off the site, and one Sb atom has moved 1.1 Å away from the defect's site. At a charge of 0, it has 6 Sb at 3.13 to 3.61 Å and 4 Al at 3.65 Å, where Al had 4 Sb at 2.67 Å, and lies 1.5 Å off the site, and 2 Sb atoms have moved 1.0 Å away from the defect's site. At a charge of +1, with one unpaired electron and 58% of the atoms' spin on four Sb, it has 6 Sb at 3.14 to 3.65 Å and 4 Al at 3.66 Å, where Al had 4 Sb at 2.67 Å, and lies 1.4 Å off the site, and 2 Sb atoms have moved 1.0 Å away from the defect's site.", "At a charge of +2 it can rearrange, but the best such structure that was found misses being stable by 0.15 eV where it comes nearest: it has 5 Sb at 3.25 to 3.61 Å and 2 Al at 3.53 Å, where Al had 4 Sb at 2.67 Å, and lies 1.4 Å off the site, and 2 Sb atoms have moved 1.0 to 1.1 Å away from the defect's site, and two Sb have formed a bond of 3.21 Å.", "The defect's own relaxation in DD-RSH-CAM gained 0.02 eV at +2, 0.01 eV at +1, 0.01 eV at 0, 0.01 eV at −1 and 0.01 eV at −2. With self-interaction taken out, the study in r²SCAN traps a hole 1.06 eV from the valence-band top, at a charge of −1. Methods can differ by half an eV or more on such a carrier, even on one structure.", "At a charge of −1 the defect can capture an electron from the conduction-band bottom, which frees 0.79 eV. The atoms then move, by 10.7 amu^½ Å in mass-weighted distance, and give 0.42 eV to phonons, so the emission peaks at 0.37 eV. Of that relaxation, 0.03 eV is the correction for the cell's size, mostly for the ions' polarisation beyond it. The motion and its forces are only those within the cell. By the forces that set off that motion, the phonons' mean energy is 17 meV. That makes the band 0.20 eV wide at half its height in the cold, and 0.35 eV at 300 K. The two states' parabolas cross 0.08 eV up, which is the classical barrier to capture without light. Any error in DD-RSH-CAM's gap passes into these energies. Stiff modes rule the phonons' mean energy, and far softer ones the atoms' motion, so that Huang–Rhys factor can't be trusted. This hybrid's light, as it's calculated here, wasn't checked against measurement. This capture's relaxation rests on one k-point in the first supercell, and has no usable check on more. "]}, "run_times": ["HSE06 single point, with a search for lower states, in our DFT code, 2 runs (54 atoms): 125 to 143 s each on 8 vCPUs (AMD EPYC, Intel Xeon).", "HSE06 relaxation, with a search for lower states, in our DFT code, 7 runs (54 atoms): 87 to 839 s each on 8 vCPUs (AMD EPYC, Intel Xeon).", "HSE06 band edges of the host in our DFT code (2 atoms): 5 s on 16 vCPUs (AMD EPYC).", "DD-RSH-CAM single point, with a search for lower states, in our DFT code, 2 runs (54 atoms): 146 to 209 s each on 8 vCPUs (AMD EPYC, Intel Xeon).", "DD-RSH-CAM relaxation, with a search for lower states, in our DFT code, 7 runs (54 atoms): 109 to 1,365 s each on 8 vCPUs (AMD EPYC, Intel Xeon).", "DD-RSH-CAM band edges of the host in our DFT code (2 atoms): 6 s on 16 vCPUs (AMD EPYC).", "HSE06 single point of a reference in our DFT code, 2 runs (1 atoms): 9 to 11 s each on 8 vCPUs (AMD EPYC).", "r²SCAN+rVV10 single point, with a search for lower states, in our DFT code, 4 runs (54 atoms): 43 to 112 s each on 8 vCPUs (AMD EPYC, Intel Xeon).", "r²SCAN+rVV10 single point of a reference in our DFT code, 2 runs (1 atoms): 4 s each on 8 vCPUs (AMD EPYC, Intel Xeon)."]}